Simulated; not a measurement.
{"formula": "Sr4Rh2HfO9", "space_group": "P321", "property": "spin–orbit splittings at the band edges", "method": {"name": "r²SCAN with spin–orbit coupling", "program": "dft", "known_error": "In our tests on 11 semiconductors with no atom heavier than tellurium, r²SCAN's split-off energies were typically 5% under the measured ones (in Carrier and Wei, arXiv:cond-mat/0403409), while its gaps are usually too narrow, and its spin splittings have had only one test against measurement (Sakano et al., arXiv:1205.3005)."}, "notes": ["The bands, and so the gap, were made self-consistent with spin–orbit coupling, with no atom moved.", "Coordinates of k are in the reciprocal axes of the conventional cell.", "The remaining notes are on the crystal's structure and ground state.", "In our tests on compounds of Rh, Ir, Pd, Pt or Au with oxygen or a halogen, the gap in r²SCAN was typically 30 to 50% narrower than HSE06's, which may itself be too wide."], "structure": {"cell": {"a": 9.681, "c": 8.161}, "sites": [["Sr", "3e", 0.3694, 0, 0], ["Sr", "3f", 0.3219, 0, 0.5], ["Sr", "6g", 0.0363, 0.7006, 0.7476], ["Rh", "2c", 0, 0, 0.3333], ["Rh", "2d", "1/3", "2/3", 0.5694], ["Rh", "2d", "1/3", "2/3", 0.9029], ["Hf", "1a", 0, 0, 0], ["Hf", "2d", "1/3", "2/3", 0.2389], ["O", "3f", 0.8428, 0, 0.5], ["O", "6g", 0.0036, 0.1646, 0.1717], ["O", "6g", 0.1609, 0.5153, 0.7363], ["O", "6g", 0.179, 0.6836, 0.0641], ["O", "6g", 0.188, 0.6937, 0.4086]], "relaxed_in": "r²SCAN", "starting_structure": "a guess, made by putting other elements into another crystal's structure, and relaxing or resizing it with learned potentials"}, "values": {"r²SCAN_gap_without_the_coupling_eV": 2.36, "r²SCAN_gap_with_the_coupling_eV": 2.33, "valence_top_at": "near k = (0.08, 0.44, 0.48)", "conduction_bottom_at": "near k = (0.08, 0.44, 0.48)", "valence_spin_splitting_meV": 0, "conduction_spin_splitting_meV": 2, "conduction_spin_splitting_coefficient_α_eV_Å": "under 0.05"}, "ground_state": {"method": "r²SCAN", "program": "dft", "energy_above_hull_meV_per_atom": 0, "magnetic_order": "none"}, "notes_on_the_results": {"notes": ["Without the coupling, neither edge is a threefold level that lies clear of the other bands, so no split-off energy is given.", "Spins at the valence edge: the band's two branches lie within 1 meV of each other. The edge is a valley away from the k-points at which time reversal makes them meet, so it has no linear coefficient.", "Spins at the conduction edge: the band's two branches lie 1.9 meV apart. The edge lies 0.059 Å⁻¹ from L, where time reversal makes them meet, and under 1 meV lower than the band there. Near L they have no splitting that is linear in k, or one with a coefficient under 0.05 eV Å. The fit gives about 0.045, which is too small to be resolved here."]}, "run_times": {"this_property": ["r²SCAN+SOC single point with band energies (48 atoms, 18 k-points, with a search for the band edges over many further k-points): 4.6 min on 16 vCPUs (AMD EPYC)."]}}